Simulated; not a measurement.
{"formula": "PaOTeI", "space_group": "R3m", "property": "spin–orbit splittings at the band edges", "method": {"name": "r²SCAN with spin–orbit coupling", "program": "dft", "known_error": "In our tests on 11 semiconductors with no atom heavier than tellurium, r²SCAN's split-off energies were typically 5% under the measured ones (in Carrier and Wei, arXiv:cond-mat/0403409), while its gaps are usually too narrow, and its spin splittings have had only one test against measurement (Sakano et al., arXiv:1205.3005)."}, "notes": ["The bands, and so the gap, were made self-consistent with spin–orbit coupling, with no atom moved.", "Coordinates of k are in the reciprocal axes of the conventional cell.", "The remaining notes are on the crystal's structure and ground state.", "Few compounds of Pa have been made, so a missing competing phase is likelier than usual.", "The ground state's two gaps alone don't show whether spin–orbit coupling has inverted the bands.", "Where empty 5f levels set the gap, that in r²SCAN+rVV10 can be far narrower than a hybrid functional's, and we haven't tested it against measurement.", "With spin–orbit coupling a gap in r²SCAN+rVV10 is usually too narrow, unless the bands are inverted, so it needn't be nearer the real one than the gap without."], "caution": "Some of these results are doubtful; see the notes after them.", "values": {"r²SCAN_gap_without_the_coupling_eV": 0.4, "r²SCAN_gap_with_the_coupling_eV": 0.22, "valence_top_at": "Γ", "conduction_bottom_at": "near k = (0, 0.2, 0.24)", "valence_spin_splitting_meV": 0, "valence_spin_splitting_coefficient_α_eV_Å": 0.06, "conduction_spin_splitting_meV": 37}, "structure": {"cell": {"a": 3.914, "c": 23.597}, "sites": [["Pa", "3a", 0, 0, 0], ["O", "3a", 0, 0, 0.3273], ["Te", "3a", 0, 0, 0.7566], ["I", "3a", 0, 0, 0.5642]], "relaxed_in": "r²SCAN+rVV10", "starting_structure": "a calculated one from the Alexandria database"}, "ground_state": {"method": "r²SCAN+rVV10", "program": "dft", "energy_above_hull_meV_per_atom": 11, "magnetic_order": "none"}, "notes_on_the_results": {"notes": ["In so narrow a gap the coupling may have inverted the bands, which this calculation doesn't check.", "r²SCAN's gap with the coupling, 0.22 eV, is well under HSE06's with spin–orbit coupling, 0.56, which can make the spin splittings many times too large.", "Without the coupling, the valence edge at Γ has three levels within 721 meV. With it, the second pair of levels there lies 334 meV lower than the first, and the third 1.02 eV lower. The closest fit to one threefold level has a split-off energy of 561 meV. That doesn't count as a value, since levels so far apart may be unrelated, and fit by chance.", "Without the coupling, the conduction edge isn't a threefold level that lies clear of the other bands, so it gets no split-off energy.", "Spins at the valence edge: the band's two branches lie within 1 meV of each other. Near Γ they part by 2αk, with a linear coefficient α of 0.06 eV Å along [0 0 1] and next to nothing across it. The two branches carry next to no spin.", "Spins at the conduction edge: the band's two branches lie 37 meV apart. The edge is a valley away from the k-points at which time reversal makes them meet, so it has no linear coefficient. Of such points the band comes nearest to the edge at Γ, 44 meV higher, near which its branches part by 2αk, with α of 0.60 eV Å across [0 0 1] and next to nothing along it."]}, "run_times": {"this_property": ["r²SCAN single point, 2 runs (4 atoms): 10 s (100 k-points) and 11 s (400 k-points) on 4 vCPUs (Intel Xeon).", "r²SCAN single point with band energies, 3 runs (4 atoms, 256 k-points): from 14 s (bands at 12 k-points) to 17 s (bands at 151 k-points) on 4 vCPUs (Intel Xeon), summing to 47 s.", "r²SCAN+SOC single point with band energies (4 atoms, 196 k-points, with a search for the band edges over many further k-points): 6 s on 16 vCPUs (AMD EPYC).", "Together these used 6.1 vCPU-minutes."]}}